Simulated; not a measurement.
{"property": "core-level binding energies and their shifts (XPS)", "surface": "Ru(0001), with a full layer of H in fcc hollows", "species": "triazole (1,2,4-triazole), adsorbed whole. 1 of its N is bonded to 1 Ru of the surface.", "structure_from": "r²SCAN+rVV10 in our DFT code relaxed it, after a search with a learned potential. It's the lowest structure found in which the adsorbate stays whole, and its reactions, which may lead lower, weren't searched for. In that functional it lies at -0.46 eV from the clean slab and the free adsorbate.", "series": ["Core levels after adsorption of aromatic rings on Ru(0001), with a full layer of H in fcc hollows, changing the ring", "Core levels after adsorption of triazole on Ru(0001), changing how the surface is ended"], "slab": "The slab was cut from the bulk crystal, with 4 atomic layers. The lowest 2 are held at the bulk's places. Here its cell has 64 Ru, 19 H, 2 C and 3 N in all, on 1.01 nm², which makes 0.99 of the added species per nm².", "definition": "A binding energy is the energy that takes one electron out of that atom's core shell, with the other electrons relaxed and the nuclei held, as in the main line of an X-ray photoelectron spectrum (XPS). It counts from the Fermi level. For a shift from a gas, the clean face's work function is added. A shift is this line less the other, so that a positive one is a higher binding energy. Its initial-state part is the change in the depth of the shell's Kohn–Sham level without a hole, and its final-state part is the rest, which is negative where the hole is better screened. Satellites, multiplets and vibrations are left out.", "method": "Plane-wave PAW DFT in VASP 6.6.1, in r²SCAN, RPBE and PBEsol, all on that one structure, with a cutoff of 450 eV, real-space projectors, Gaussian smearing of 0.15 eV, a shifted 3×3 mesh, and the Coulomb kernel cut off across the vacuum. The PAW files are Ru, H, C and N_GW. Each energy is the difference of two self-consistent total energies, with and without the hole (ΔSCF). The hole is spherical and has no spin, and the rest of the core is frozen. The runs have no spin. The electron goes to the Fermi level. Our own classical correction, for a charge and its mirror image with the calculated dipole, takes out the repulsion of the hole's periodic images. Charges are Bader's, from critic2, and count the hole's own. They're only a rough guide to a shift, since a hole makes its atom's basin swell, and the border between two atoms of one element moves easily. So a species' gain of Bader electrons overstates what the hole draws from the slab, most of all where its atom is bonded to the surface. A bond here is a distance within about 0.4 Å of the sum of two covalent radii.", "scale": "The calculation gives only differences, so each functional is made to match one measured line of each element, which no shift depends on: N 1s at 405.52 eV in NH3 gas (as given by Jana and Herbert, 2023); C 1s at 290.84 eV in CH4 gas (as given by Wang and Chong, 2025); Ru 3d5/2 at 280 eV from the Fermi level in ruthenium (as given by the X-Ray Data Booklet).", "known_errors": "Our lab check was on faces of metals, clean and with atoms or small molecules. r²SCAN missed 19 measured shifts of the substrate's own top atoms by 0.07 eV on average, or 20% of their mean size (RPBE by 0.06 eV and PBEsol by 0.06 eV), and by 0.1 at most, and had the right sign in 15 of the 15 of 0.2 eV or more. It missed 34 binding energies by 0.20 eV on average, or 0.05% (RPBE by 0.26 eV and PBEsol by 0.27 eV), and by 0.7 at most. In a change of those from one species or surface to another it missed by 0.29 eV, or 23% of the changes' mean size. That met our own marks. It had no case like this one, with such a species on this sort of substrate, so these values' errors may be larger. On the molecules by which we chose the PAW files, r²SCAN's shifts differed on average from those of all-electron PySCF, whose whole core relaxes, by 0.04 eV for N (1%; 8 molecules; 0.02 eV in the final-state part alone), 0.05 eV for C (1%; 10 molecules; 0.03 eV in the final-state part alone) and 0.34 eV for Ru (5%; 3 molecules; 0.07 eV in the final-state part alone). In tests on Al, Cu or Ru, a line moved by 0.02 eV on average and 0.07 at most with the holes twice as far apart, at the same coverage (6 holes, in PBEsol); by 0.01 eV on average and 0.02 at most with a finer k-mesh (6 holes, in PBEsol); by 0.04 eV on average and 0.14 at most with a cutoff of 600 eV and exact projectors (6 holes, in r²SCAN). At the top of a tall species the holes' distance moved one by 0.11 eV. No thicker slab of a metal was tested. No shift of a surface species from a free molecule was checked against measurements, and such a one also has the error of the face's vacuum level. The lines are for this coverage, and include the field of the species in the other cells. In three PBEsol tests outside metals, a quarter of the coverage moved a line by 0.14 to 0.37 eV, or 14 to 27% of the species' change to the vacuum level. A line also depends on its structure: bonds 0.02 Å shorter moved one molecule's Hf 4f by 0.22 eV.", "substrate": {"about": "Its own lines are of a hole in a supercell of 96 atoms of the bulk crystal, at the slab's calculated lattice. The scales' crystals have lattices of their own, so even a pure metal's line can differ a little from the one that sets its scale.", "binding_energy_eV": {"Ru 3d5/2": {"r²SCAN": 279.99, "RPBE": 280.0, "PBEsol": 279.99}}, "clean_face's_work_function_eV": {"r²SCAN": 5.0, "RPBE": 4.84, "PBEsol": 5.03}, "work_function_with_the_species_in_r²SCAN_eV": 4.5}, "lines": [{"line": "N 1s", "atom": "N1", "which_is": "N in triazole, bonded to C and N, and to Ru of the surface", "atoms_like_it_with_itself": 1, "bond_lengths_ang": {"C": [1.33], "N": [1.35], "surface Ru": [2.36]}, "height_over_the_clean_face's_outermost_heavy_atom_ang": 2.5, "binding_energy_eV": {"r²SCAN": 399.92, "RPBE": 399.85, "PBEsol": 400.02}, "shifts": [{"from": "free triazole's N bonded to C and N", "eV": {"r²SCAN": -0.87, "RPBE": -1.02, "PBEsol": -0.87}, "initial-state_part_in_r²SCAN_eV": 1.85, "final-state_part_in_r²SCAN_eV": -2.72}], "in_r²SCAN": {"bader_charge_without_and_with_the_hole_e": [-0.74, -0.8], "species'_gain_of_bader_electrons_with_the_hole": 0.63, "correction_for_the_hole's_images_already_included_eV": -0.04}}, {"line": "C 1s", "atom": "C2", "which_is": "C in triazole, bonded to H and 2 N", "atoms_like_it_with_itself": 1, "bond_lengths_ang": {"H": [1.08], "N": [1.33, 1.35]}, "height_over_the_clean_face's_outermost_heavy_atom_ang": 3.4, "binding_energy_eV": {"r²SCAN": 285.95, "RPBE": 285.83, "PBEsol": 285.92}, "shifts": [{"from": "free triazole's C bonded to H and 2 N (the one at 292.12 eV in r²SCAN, 1.32 and 1.36 Å from its heavy neighbours)", "eV": {"r²SCAN": -1.17, "RPBE": -1.3, "PBEsol": -1.21}, "initial-state_part_in_r²SCAN_eV": 1.33, "final-state_part_in_r²SCAN_eV": -2.5}], "in_r²SCAN": {"bader_charge_without_and_with_the_hole_e": [1.08, -0.26], "species'_gain_of_bader_electrons_with_the_hole": 0.62, "correction_for_the_hole's_images_already_included_eV": -0.06}}, {"line": "C 1s", "atom": "C3", "which_is": "C in triazole, bonded to H and 2 N", "atoms_like_it_with_itself": 1, "bond_lengths_ang": {"H": [1.08], "N": [1.32, 1.34]}, "height_over_the_clean_face's_outermost_heavy_atom_ang": 4.5, "doubt": "The hole draws much of an electron from the slab, although it lies over 4 Å above the surface. That state may be weak in a spectrum, whose main line would then lie higher.", "binding_energy_eV": {"r²SCAN": 286.4, "RPBE": 286.28, "PBEsol": 286.35}, "shifts": [{"from": "free triazole's C bonded to H and 2 N (the one at 292.76 eV in r²SCAN, 1.32 and 1.34 Å from its heavy neighbours)", "eV": {"r²SCAN": -1.36, "RPBE": -1.47, "PBEsol": -1.39}, "initial-state_part_in_r²SCAN_eV": 1.14, "final-state_part_in_r²SCAN_eV": -2.5}], "in_r²SCAN": {"bader_charge_without_and_with_the_hole_e": [1.11, -0.24], "species'_gain_of_bader_electrons_with_the_hole": 0.72, "correction_for_the_hole's_images_already_included_eV": -0.06}}, {"line": "N 1s", "atom": "N4", "which_is": "N in triazole, bonded to H, C and N", "atoms_like_it_with_itself": 1, "bond_lengths_ang": {"H": [1.02], "C": [1.34], "N": [1.35]}, "height_over_the_clean_face's_outermost_heavy_atom_ang": 3.2, "binding_energy_eV": {"r²SCAN": 401.32, "RPBE": 401.22, "PBEsol": 401.29}, "shifts": [{"from": "free triazole's N bonded to H, C and N", "eV": {"r²SCAN": -1.32, "RPBE": -1.47, "PBEsol": -1.39}, "initial-state_part_in_r²SCAN_eV": 1.07, "final-state_part_in_r²SCAN_eV": -2.39}], "in_r²SCAN": {"bader_charge_without_and_with_the_hole_e": [-0.89, -0.98], "species'_gain_of_bader_electrons_with_the_hole": 0.61, "correction_for_the_hole's_images_already_included_eV": -0.05}}, {"line": "N 1s", "atom": "N5", "which_is": "N in triazole, bonded to 2 C", "atoms_like_it_with_itself": 1, "bond_lengths_ang": {"C": [1.32, 1.35]}, "height_over_the_clean_face's_outermost_heavy_atom_ang": 4.7, "doubt": "The hole draws much of an electron from the slab, although it lies over 4 Å above the surface. That state may be weak in a spectrum, whose main line would then lie higher.", "binding_energy_eV": {"r²SCAN": 399.08, "RPBE": 399.01, "PBEsol": 399.1}, "shifts": [{"from": "free triazole's N bonded to 2 C", "eV": {"r²SCAN": -0.92, "RPBE": -1.05, "PBEsol": -0.99}, "initial-state_part_in_r²SCAN_eV": 1.12, "final-state_part_in_r²SCAN_eV": -2.04}], "in_r²SCAN": {"bader_charge_without_and_with_the_hole_e": [-1.24, -1.16], "species'_gain_of_bader_electrons_with_the_hole": 0.59, "correction_for_the_hole's_images_already_included_eV": -0.11}}, {"line": "Ru 3d5/2", "atom": "Ru6", "which_is": "surface Ru bonded to 3 H and 9 Ru, and to N of the species", "atoms_like_it_with_itself": 1, "bond_lengths_ang": {"H": [1.93, 1.97, 1.97], "Ru": "2.70 to 2.72", "species N": [2.36]}, "height_over_the_clean_face's_outermost_heavy_atom_ang": 0.1, "binding_energy_eV": {"r²SCAN": 279.96, "RPBE": 279.96, "PBEsol": 279.96}, "shifts": [{"from": "the substrate's own line", "eV": {"r²SCAN": -0.03, "RPBE": -0.04, "PBEsol": -0.03}, "initial-state_part_in_r²SCAN_eV": 0.06, "final-state_part_in_r²SCAN_eV": -0.09}], "in_r²SCAN": {"bader_charge_without_and_with_the_hole_e": [0.3, -0.01], "correction_for_the_hole's_images_already_included_eV": 0.0}}], "agreement_of_the_functionals": {"shifts_whose_sign_they_agree_on": 5, "shifts_whose_sign_they_disagree_on": 0, "other_shifts_within_0.1_eV_of_zero_in_one_or_more": 1, "their_mean_span": "0.11 eV, or 12% of the shifts' mean size"}, "clean_face's_top_atoms'_binding_energies_in_r²SCAN_eV": ["Ru bonded to 3 H and 9 Ru, 0.0 Å deep: 279.77", "Ru bonded to 12 Ru, 2.1 Å deep: 280.10"], "structure": {"about": "In Å, with z along the outward normal. The atoms with lines are numbered, and the rest of the species and the slab's nearest atoms follow.", "cell_ang": [[10.788, 0.0, 0.0], [-5.394, 9.343, 0.0], [0.0, 0.0, 22.0]], "atoms": ["N1 0.00 0.00 0.00", "C2 0.22 0.92 0.94", "C3 -0.04 -0.86 2.01", "N4 -0.17 -1.13 0.71", "N5 0.20 0.43 2.19", "Ru6 -0.01 0.00 -2.36", "H 0.40 1.95 0.69", "H -0.14 -1.61 2.78", "H -0.35 -2.00 0.21", "H -0.01 1.73 -1.51", "H -1.54 -0.90 -1.49", "H 1.51 -0.89 -1.48", "H -0.02 -3.10 -1.45", "Ru -1.36 0.77 -4.57", "Ru -0.02 -1.55 -4.57", "Ru 1.33 0.77 -4.57", "Ru -1.38 2.34 -2.49", "Ru 1.35 -2.35 -2.49", "Ru 2.70 -0.01 -2.49", "Ru 1.35 2.34 -2.49", "Ru -2.73 0.00 -2.49", "Ru -1.37 -2.36 -2.49", "H 1.35 3.89 -1.45", "H -2.70 -3.13 -1.45", "H 2.66 1.54 -1.44", "H -2.69 1.54 -1.44", "H -1.37 3.89 -1.46"]}, "run_times": ["the ground state of a slab in VASP, in PBEsol and then RPBE and then r²SCAN (88 atoms): 1,588 s on 16 vCPUs (Intel Xeon).", "a core hole of a slab in VASP, in PBEsol and then RPBE and then r²SCAN, 6 runs (88 atoms): 1,215 to 2,386 s each on 16 vCPUs (AMD EPYC, Intel Xeon)."]}